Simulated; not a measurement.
{"formula": "ThMgSn", "space_group": "I4/mmm", "property": "Mössbauer parameters", "of": {"nucleus": "119Sn"}, "method": {"name": "r²SCAN", "program": "dft", "known_error": "In our tests its isomer shifts missed 27 measured ones by 0.12 mm/s on average, and its splittings were typically a quarter off, and too large for tin(II)."}, "notes": ["The parameters are for atoms at rest. Velocities are for the γ ray of 23.87 keV. The splitting has the sign of eQVzz, for the excited level's tabulated quadrupole moment Q of −132 mb (Stone, IAEA, INDC(NDS)-0833, 2021).", "The isomer shift is against CaSnO₃ or SnO₂, from the density at the nucleus by a straight line that is fitted to the measured shifts of 27 sites. How well it ranks similar crystals hasn't been tested.", "Spin–orbit coupling is left out, which can move the gradients at and beside Th and Sn. In our tests it moved some heavy elements' by next to nothing, and Bi's in Bi₂Se₃ by over half."], "structure": {"cell": {"a": 4.47, "c": 16.334}, "sites": [["Th", "4e", 0, 0, 0.1715], ["Mg", "4c", 0, 0.5, 0], ["Sn", "4e", 0, 0, 0.371]], "relaxed_in": "r²SCAN", "starting_structure": "a calculated one from the Alexandria database"}, "values": {"sites": {"Sn": {"isomer_shift_mm_per_s": 1.82, "quadrupole_splitting_mm_per_s": -0.45, "Vzz_1e21_V_per_m2": 5.4, "asymmetry": 0, "Vzz_axis": "along c (towards a neighbouring Th)"}}}, "ground_state": {"method": "r²SCAN", "program": "dft", "energy_above_hull_meV_per_atom": 0, "magnetic_order": "none"}, "notes_on_the_results": {"notes": ["By Löwdin's projections, Sn's valence shell holds 1.43 s and 3.47 p electrons, of which the p orbital along the axis of Vzz holds 1.18 electrons, and the two across it 1.15 each on average. These counts move charge from anions to cations, so they compare only between sites with like neighbours, and to about 0.03 electron. In our tests an imbalance of under 0.2 electron followed the gradient poorly. In a few test crystals an s electron was worth about +3.6 mm/s of shift, and a p electron −0.4."]}, "run_times": {"this_property": ["r²SCAN single point with electric field gradients (6 atoms, 2,700 k-points): 21 s on 16 vCPUs (Intel Xeon).", "r²SCAN single point with electric field gradients (6 atoms, 1,125 k-points): 29 s on 4 vCPUs (Intel Xeon).", "r²SCAN single point (6 atoms, 512 k-points): 23 s on 4 vCPUs (Intel Xeon).", "Together these used 9.1 vCPU-minutes."]}}